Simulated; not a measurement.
{"formula": "Ca4Sb2O", "space_group": "I4/mmm", "property": "surface energy and band edges", "of": {"face": "(0 0 1)", "termination": "Ca, with Sb at 0.42 Å beneath it as cut"}, "method": {"name": "r²SCAN+rVV10 on a slab, with HSE06 for the band edges that are marked so", "program": "dft", "known_error": "In our tests on ten faces, ionisation energies were on average 0.4 eV off in HSE06 and 0.8 in r²SCAN, and up to 1.1 and 1.7 too low (MgO), and seven faces' affinities 0.3 and 0.4 eV off on average, and up to 0.9 and 1.2; the surface energy is untested."}, "notes": ["The band edges are the crystal's own, and leave out the face's states in the gap.", "The cut breaks 9.2 Ca–Sb (3.17 Å) bonds per nm², for the two new faces together.", "The slab is bare and stoichiometric. A learned potential (PET-OMat) chose its cut and starting positions, from which r²SCAN+rVV10 relaxed it, with its middle held. A reconstruction may have been missed.", "The remaining notes are on the crystal's structure and ground state.", "The gap in r²SCAN+rVV10 is typically 20 to 30% too narrow, by our tests.", "With spin–orbit coupling a gap in r²SCAN+rVV10 is usually too narrow, so it needn't be nearer the real one than the gap without."], "values": {"surface_energy_J_per_m2": 0.57, "ionisation_energy_eV": 3.99, "electron_affinity_eV": 2.76, "ionisation_energy_hse06_eV": 4.1, "electron_affinity_hse06_eV": 2.56, "gap_at_face_eV": 1.09, "filled_surface_states_above_valence_top_eV": 0.14, "tensile_surface_stress_averaged_over_directions_N_per_m": 0.7, "outer_atoms_move_out_from_slab_middle_A": {"Ca": -0.1}}, "structure": {"cell": {"a": 4.668, "c": 16.212}, "sites": [["Ca", "4c", 0, 0.5, 0], ["Ca", "4e", 0, 0, 0.1651], ["Sb", "4e", 0, 0, 0.3607], ["O", "2a", 0, 0, 0]], "relaxed_in": "r²SCAN+rVV10", "starting_structure": "a measured one from the Crystallography Open Database", "slab": {"atoms": 21, "thickness_A": 24.3, "surface_cell": {"a": 4.67, "b": 4.67, "gamma": 90.0}}}, "ground_state": {"method": "r²SCAN+rVV10", "program": "dft", "energy_above_hull_meV_per_atom": 0, "magnetic_order": "none"}, "notes_on_the_results": {"notes": ["The values leave out spin–orbit coupling, which takes the crystal's gap from 1.23 to 1.05 eV, and can move both band edges."]}, "run_times": {"this_property": ["The learned potential PET-OMat, first guess at the structure, which DFT may not use (7 atoms): 10 s on 4 vCPUs (AMD EPYC).", "The learned potential PET-OMat, screening and relaxations of candidate slabs, 3 runs (at most 128 atoms): from 44 s (1 face) to 3.2 min (14 faces) on 16 vCPUs (AMD EPYC), summing to 4.8 min.", "r²SCAN+rVV10 relaxation in a fixed cell (14 atoms, 16 k-points, cell with vacuum, 5 steps): 19 s on 4 vCPUs (AMD EPYC).", "r²SCAN+rVV10 relaxation in a fixed cell, 7 runs (cell with vacuum): from 14 s (21 atoms, 16 k-points, 4 steps) to 50 s (35 atoms, 8 k-points, 5 steps) on 16 vCPUs (AMD EPYC), summing to 3.8 min.", "r²SCAN+rVV10 single point, 9 runs: from 8 s (7 atoms, 75 k-points) to 35 s (28 atoms, 4 k-points, cell with vacuum) on 4 vCPUs (AMD EPYC), summing to 2.7 min.", "r²SCAN+rVV10 single point, 8 runs (cell with vacuum): from 13 s (42 atoms, 3 k-points) to 55 s (35 atoms, 15 k-points) on 16 vCPUs (AMD EPYC), summing to 4.3 min.", "r²SCAN+rVV10 single point with band energies, 4 runs (cell with vacuum): from 15 s (21 atoms, 25 k-points, bands at 17 k-points) to 1.9 min (70 atoms, 10 k-points, bands at 18 k-points) on 16 vCPUs (AMD EPYC), summing to 4.6 min.", "r²SCAN+rVV10 single point with band energies, 2 runs (7 atoms, bands at 1 k-point): 6 s (75 k-points) and 7 s (147 k-points) on 4 vCPUs (AMD EPYC).", "HSE06 single point with band energies (7 atoms, 147 k-points, bands at 2 k-points): 15 s on 16 vCPUs (AMD EPYC).", "HSE06 single point, 4 runs (cell with vacuum): from 37 s (14 atoms, 9 k-points) to 27 min (42 atoms, 3 k-points) on 16 vCPUs (AMD EPYC), summing to 41 min.", "Together these used 16 vCPU-hours.", "These runs were for 4 cuts of its faces together."]}}